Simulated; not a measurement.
{"property": "adsorption energy", "adsorbate": "iPrOH", "adsorbate_name": "isopropanol", "adsorbate_formula": "C3H8O", "surface": "a free monolayer of WSe₂", "series": ["Adsorption of water and the alcohols, ROH, on a free monolayer of WSe₂, changing the group R", "Adsorption of iPrOH on layered materials, changing the material"], "definition": "The energy of the slab with one adsorbate, less those of the relaxed clean slab and the free adsorbate, so that a negative one means binding. It has no zero-point, thermal or spin–orbit term.", "method": "Plane-wave PAW DFT, with a dipole correction and Gaussian smearing of 0.01 eV, extrapolated to none. r²SCAN+rVV10 relaxed the slabs at a cutoff of 570 eV with a shifted 2×2 mesh. rev-vdW-DF2, RPBE-D3, HSE06-D3 and ωB97M-V are self-consistent single points on those structures, at 510 eV (570 for ωB97M-V). D3 is the dftd3 library's, with zero damping for RPBE and Becke–Johnson damping for HSE06. The free adsorbate is in a box, at Γ, relaxed from a conformer that the learned potential OrbMol chose. The DFT code's cutoffs are the middle of a smooth edge, and its single points have its search for lower electronic states. The slab's runs have no spin, and that with the adsorbate was tested for a magnetic state.", "slab": "The sheet has the bulk crystal's lattice, and one atom is held so that it can't drift. Its cell has 32 Se and 16 W, and one adsorbate on one side, which is 0.66 per nm².", "search": "The learned potential PET-MAD with D3 and another learned potential proposed poses from 240 starts and 48 further moves. DFT took a few steps in 10 trials, and went on to relax 4. The search was for the whole molecule, and didn't look for its reactions, whose products may lie much lower. Starts were put in contact, so a barrier may lie between the gas and a structure here.", "known_errors": "Against 9 measured energies of hydrocarbons, N₂ and CO on graphite or graphene, r²SCAN+rVV10 passed our check. It missed them by 0.01 eV on average (3% of their mean), and changes between like cases by 0.02 eV (7%). The other methods' errors in the energies were 6% in rev-vdW-DF2 and 6% in RPBE-D3. No other layered crystal was checked, so this case counts as unchecked. In 76 adsorptions of molecules on silicon and, less often, its oxide and nitride, mostly weak ones, the mean differences from our values corrected to CCSD(T) were 8% (0.05 eV) for r²SCAN+rVV10, 10% for rev-vdW-DF2, 12% for ωB97M-V, 15% for RPBE-D3 and 17% for HSE06-D3. In 70 random cases, two searches that were at least as thorough as this one differed by over 0.05 eV in five (by up to 1.2 eV, or about 50%), and in a sixth only one of them found a minimum with the molecule whole. So a lower structure is missed in a few per cent or more. In 25 cases, 1.3 to 2 times the area moved the energy by 0.02 eV on average (1%), and 0.19 at most. In 27 cases on nine crystalline faces, a slab half as thick again moved it by 0.01 eV on average (1%) and 0.08 at most, but on rutile TiO₂(110) the thickness moved it by up to 0.3 eV (12%).", "adsorption_energy_eV": {"r²SCAN+rVV10": -0.34, "rev-vdW-DF2": -0.3, "RPBE-D3": -0.37, "HSE06-D3": -0.45, "ωB97M-V": -0.39}, "agreement": "The 5 functionals agree on the sign. They span 0.15 eV, or 44% of r²SCAN+rVV10's value.", "in_r²SCAN+rVV10": {"geometry": {"about": "A bond here is a distance within 0.4 Å of the sum of two covalent radii, or 0.3 Å with H.", "binding": "No atom of it is within bonding distance of the surface, and it has no ordinary hydrogen bond.", "pair_that_comes_nearest_to_a_bond_ang": {"adsorbate H to surface Se": 2.92}, "height_of_its_lowest_O_over_the_outermost_Se_ang": 2.92, "largest_move_in_the_slab_but_for_H_ang": {"Se": 0.01}, "shortest_distance_to_its_periodic_images_ang": 8.92}, "parts_of_the_energy_eV": {"straining_the_slab": 0.0, "straining_the_adsorbate": 0.0, "joining_the_two_in_those_shapes": -0.34}, "rVV10's_term_within_the_whole_eV": -0.23, "bader_charges_e": {"net_on_the_adsorbate's_atoms": -0.01}, "dipole_of_the_free_adsorbate_debye": 1.6, "shift_of_the_vacuum_level_on_adsorption_eV": -0.02, "other_relaxed_structures": [{"binding": "No atom of it is within bonding distance of the surface. It donates 1 hydrogen bond.", "energy_from_the_same_zero_eV": -0.28}], "structure": {"about": "In Å, from the slab's nearest atom, with z along the outward normal.", "cell_ang": [[13.2, 0.0, 0.0], [-6.6, 11.431, 0.0], [0.0, 0.0, 24.0]], "adsorbate": ["C 1.11 2.23 3.87", "C 2.06 1.27 3.19", "C 2.35 0.03 4.03", "O 3.26 2.00 2.92", "H 1.53 2.56 4.82", "H 0.96 3.11 3.24", "H 0.15 1.76 4.05", "H 1.62 0.95 2.24", "H 3.05 -0.63 3.51", "H 2.80 0.32 4.99", "H 1.44 -0.53 4.22", "H 3.91 1.38 2.57"], "nearest_atoms_of_the_slab": ["Se 0.00 0.00 0.00", "Se 1.65 2.86 0.00", "Se 3.30 0.00 0.00", "Se 4.96 2.86 0.00", "W 1.65 0.96 -1.66", "Se 6.60 0.00 0.00", "Se -1.65 2.86 0.00", "Se 0.00 5.72 0.00", "Se 1.65 -2.86 0.00", "W 4.96 0.96 -1.67"]}}, "orbital_levels_from_the_vacuum_eV": {"about": "A thin slab's edges differ from a thick crystal's, and may be those of either face. An empty level within 1.2 eV of the vacuum is left out.", "r²SCAN+rVV10": {"clean_slab_over_the_whole_zone": {"highest_filled": -5.35, "lowest_empty": -3.65}, "free_adsorbate": {"highest_filled": -6.49}, "clean_slab_on_the_mesh": {"highest_filled": -5.4, "lowest_empty": -3.58}, "with_the_adsorbate_on_the_mesh": {"highest_filled": -5.39, "lowest_empty": -3.56, "shares_of_those_on_the_adsorbate": [0.0, 0.0]}}, "HSE06": {"clean_slab_over_the_whole_zone": {"highest_filled": -5.48, "lowest_empty": -3.44}, "free_adsorbate": {"highest_filled": -7.42}, "clean_slab_on_the_mesh": {"highest_filled": -5.54, "lowest_empty": -3.36}, "with_the_adsorbate_on_the_mesh": {"highest_filled": -5.54, "lowest_empty": -3.36, "shares_of_those_on_the_adsorbate": [0.0, 0.0]}}}, "runs_below": "They are those on the slab with its adsorbate, and any that ran out of memory. The references' had like inputs, and are left out with their warnings. The first steps were stopped after six on purpose, which the DFT code can call a failure.", "run_times": ["relaxations with a learned potential, and not DFT (60 atoms): 36 s on one shared H100.", "search for poses with the learned potential PET-MAD-S 1.6.0 and D3 (60 atoms): 710 s on 16 vCPUs (Intel Xeon).", "r²SCAN+rVV10 first steps from several poses in the DFT code, 3 runs (60 atoms): 455 to 968 s each on 8 vCPUs (AMD EPYC).", "r²SCAN+rVV10 relaxation, 3 runs (60 atoms): 68 to 1,019 s each on 8 vCPUs (AMD EPYC, Intel Xeon).", "r²SCAN+rVV10 single point, 3 runs (60 atoms): 363 to 1,352 s each on 16 vCPUs (AMD EPYC, Intel Xeon).", "rev-vdW-DF2 and RPBE single points (60 atoms): 78 s on 8 vCPUs (AMD EPYC).", "run in the DFT code that needed more memory, 2 runs: 852 to 1,353 s each on 8 vCPUs (AMD EPYC, Intel Xeon).", "HSE06 single point (60 atoms): 576 s on 16 vCPUs (Intel Xeon).", "ωB97M-V single point (60 atoms): 10,156 s on 16 vCPUs (Intel Xeon)."]}